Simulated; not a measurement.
{"formula": "WCo3", "space_group": "P6_3/mmc", "property": "phonon spectrum", "method": {"name": "harmonic phonons by finite displacements in r²SCAN", "program": "The DFT code for the forces and phonopy 4.13 for the interpolation, with our own scripts for the force constants and sums", "known_error": "In our tests on crystals that r²SCAN makes magnetic metals, the highest optical frequency at Γ, without any longitudinal shift, was typically 4% from the measured one and at worst 19% (12 crystals), but it gave a stable ferromagnet (hcp Co) a large imaginary mode in two programs."}, "notes": ["The force constants are from frozen waves at 6 distinct wavevectors, on a superlattice that is at least 8 Å across. One 10.5 Å across wasn't run, since it might have passed our limits on one calculation's memory, time or number of runs.", "Its magnetic state has less symmetry than its space group, as has any distortion that comes with it, which can split modes, and where it makes two kinds of one named point, the softer is listed.", "The electrons are smeared by 0.15 eV, which weakens any anomaly that comes from the Fermi surface.", "On a superlattice under 10 Å across the displacements may be off by 5% or more, since it has few of the long waves on which they rest.", "The sums over the modes are given whether or not the crystal survives to each temperature, and leave out anharmonicity, thermal expansion, the electrons' part and the spins' part.", "The k-points can move a metal's low modes far: in our tests a denser mesh raised one by half in one metal, and made a large imaginary one real in another.", "The spectrum is that of this magnetic state, and weak moments that the real metal lacks could hide an instability.", "An instability that the Fermi surface causes between the calculated wavevectors could be missed, as could a weak one to a uniform strain.", "The Debye temperature is that of a Debye spectrum with the same mean frequency, and can lie far from the usual one, which rests on the sound waves.", "The dispersion's lines are in the reciprocal axes of the conventional cell, and run from Γ up to the wave that doubles the primitive cell. A point with * is interpolated, which is least sure for the lowest branches, and can make a real mode imaginary. On a superlattice under 10 Å across, a low mode with * can be off by half or more, as one was in our test of HfVGe. The moments make some equivalent directions unlike. Each line is only one of those, and its indices don't say which.", "The values leave out spin–orbit coupling.", "The remaining notes are on the crystal's structure and ground state.", "r²SCAN puts the magnetic metals Cr, Fe and Co too low in energy beside many of their compounds, so one that has been made can seem unstable, most of all where that element is among its competing phases.", "A non-collinear magnetic order, of which none was calculated, may be lower.", "r²SCAN can give a metal moments that are too large, or that the real one lacks, and can choose the wrong order."], "caution": "The crystal's structure or ground state is in some doubt; see the notes after the results.", "structure": {"cell": {"a": 5.071, "c": 4.131}, "sites": [["W", "2c", "1/3", "2/3", 0.25], ["Co", "6h", 0.8373, 0.6746, 0.25]], "relaxed_in": "r²SCAN", "starting_structure": "a measured one from the Crystallography Open Database"}, "values": {"has_imaginary_modes": false, "highest_frequency_cm-1": 314, "optical_frequencies_at_gamma_cm-1": [100, 103, 108, 185, 187, 187, 189, 190, 193, 210, 212, 218, 260, 269, 270, 272, 276, 279, 279, 292, 300], "frequencies_at_zone_boundary_cm-1": {"M": [94, 94, 104, 106, 150, 154, 159, 189, 190, 209, 210, 215, 226, 227, 245, 246, 252, 258, 264, 268, 271, 275, 286, 298], "A": [95, 95, 96, 96, 146, 146, 180, 180, 182, 182, 203, 203, 203, 203, 213, 213, 237, 237, 287, 287, 297, 297, 298, 298], "L": [123, 123, 139, 139, 151, 151, 184, 184, 189, 189, 202, 202, 220, 220, 230, 230, 242, 242, 272, 272, 281, 281, 312, 312]}, "dispersion_cm-1": {"(ζ, 0, 0)": {"ζ = 0": [0, 0, 0, 100, 103, 108, 185, 187, 187, 189, 190, 193, 210, 212, 218, 260, 269, 270, 271, 276, 279, 279, 292, 300], "ζ = 1/8*": [29, 34, 59, 103, 109, 112, 181, 186, 190, 192, 194, 198, 211, 213, 222, 262, 267, 271, 272, 276, 277, 278, 289, 298], "ζ = 1/4*": [57, 65, 109, 110, 111, 130, 172, 184, 195, 199, 205, 211, 212, 215, 232, 261, 265, 272, 272, 274, 276, 277, 281, 290], "ζ = 3/8*": [81, 89, 110, 113, 142, 148, 163, 184, 197, 209, 211, 217, 223, 229, 243, 254, 264, 265, 271, 272, 273, 274, 278, 282], "ζ = 1/2": [98, 102, 104, 109, 153, 155, 158, 184, 198, 211, 214, 217, 235, 244, 248, 252, 253, 259, 266, 272, 272, 272, 273, 283]}, "(ζ, ζ, 0)": {"ζ = 0": [0, 0, 0, 100, 103, 108, 185, 187, 187, 189, 190, 193, 210, 212, 218, 260, 269, 270, 271, 276, 279, 279, 292, 300], "ζ = 1/6*": [64, 73, 111, 112, 123, 132, 169, 191, 192, 200, 208, 210, 213, 215, 236, 259, 261, 270, 271, 274, 275, 275, 282, 292], "ζ = 1/4*": [90, 104, 111, 123, 139, 146, 157, 199, 199, 205, 210, 216, 217, 228, 250, 252, 257, 264, 269, 271, 272, 274, 276, 286], "ζ = 1/3*": [105, 106, 125, 128, 134, 143, 152, 203, 206, 208, 210, 216, 219, 221, 243, 255, 264, 268, 268, 268, 271, 274, 276, 281], "ζ = 1/2": [94, 94, 104, 106, 150, 154, 159, 189, 190, 209, 210, 215, 226, 227, 245, 246, 252, 258, 264, 268, 271, 275, 286, 298]}, "(0, 0, ζ)": {"ζ = 0": [0, 0, 0, 100, 103, 108, 185, 187, 187, 189, 190, 193, 210, 212, 218, 260, 269, 270, 271, 276, 279, 279, 292, 300], "ζ = 1/8*": [27, 29, 60, 102, 105, 114, 185, 186, 187, 188, 191, 193, 207, 209, 218, 257, 257, 264, 273, 277, 284, 288, 293, 300], "ζ = 1/4*": [53, 56, 105, 107, 111, 127, 183, 183, 183, 186, 196, 199, 201, 203, 218, 237, 237, 266, 277, 283, 288, 294, 296, 300], "ζ = 3/8*": [76, 79, 104, 106, 140, 140, 180, 181, 181, 183, 198, 200, 207, 214, 217, 218, 218, 256, 283, 289, 292, 296, 299, 300], "ζ = 1/2": [95, 95, 96, 96, 146, 146, 180, 180, 182, 182, 203, 203, 203, 203, 213, 213, 237, 237, 287, 287, 297, 297, 298, 298]}}, "density_of_states": {"bin_width_cm-1": 20, "percent_of_modes": [0, 0, 0, 1, 2, 8, 8, 6, 1, 16, 15, 9, 8, 12, 11, 3]}, "mean_frequency_cm-1": 208, "mean_frequency_by_element_cm-1": {"W": 138, "Co": 231}, "debye_temperature_of_the_mean_frequency_K": 399, "widest_gap_cm-1": 0, "zero_point_energy_meV_per_atom": 38.7, "vibrational_free_energy_meV_per_atom": {"50 K": 39, "100 K": 37, "200 K": 23, "298 K": 0, "600 K": -115, "1000 K": -325}, "vibrational_entropy_J_per_K_mol_atoms": {"50 K": 1.3, "100 K": 6.8, "200 K": 18.6, "298 K": 27.3, "600 K": 44.0, "1000 K": 56.5}, "isochoric_heat_capacity_J_per_K_mol_atoms": {"50 K": 3.8, "100 K": 12.7, "200 K": 20.6, "298 K": 22.8, "600 K": 24.4, "1000 K": 24.7}, "isochoric_specific_heat_at_298_K_J_per_g_K": 0.253, "mean_on_site_force_constant_N_per_m": {"W": 227, "Co": 194}, "rms_displacement_along_one_axis_at_298_K_Å": {"W": 0.053, "Co": 0.057}, "rms_displacement_along_one_axis_at_0_K_Å": {"W": 0.027, "Co": 0.036}, "rms_displacement_by_axis_at_298_K_Å": {"W": {"c": 0.053, "perpendicular to c": 0.053}, "Co": {"c": 0.057, "perpendicular to c": 0.057}}}, "ground_state": {"method": "r²SCAN", "program": "dft", "energy_above_hull_meV_per_atom": 88, "magnetic_order": "antiferromagnetic"}, "notes_on_the_results": {"notes": ["The zone's boundary is listed only where a wave doubles the cell. The softest mode there has 66% of its kinetic energy on W and 34% on Co, and moves the atoms mostly perpendicular to c. W moves furthest.", "The spectrum has no gap wider than 6 cm⁻¹.", "The forces are those of its calculated antiferromagnetic order at 0 K.", "The remaining notes are on the crystal's structure and ground state.", "In its magnetic order, a distortion strains the crystal by up to 0.6% and shifts atoms by up to 0.01 Å, which is averaged out in the structure that is given."]}, "run_times": {"this_property": ["r²SCAN single point, 35 runs (spin-polarised): from 30 s (16 atoms, 480 k-points) to 6.7 min (32 atoms, 240 k-points) on 16 vCPUs, summing to 1.9 h.", "phonopy, phonon spectrum and thermal properties from given force constants (8 atoms): 2 s on 4 vCPUs (AMD EPYC).", "phonopy, phonon density of states from given force constants (8 atoms): 2 s on 4 vCPUs (Intel Xeon).", "phonopy, phonon dispersion from given force constants (8 atoms): 1 s on 4 vCPUs (Intel Xeon).", "Together these used 31 vCPU-hours."]}}